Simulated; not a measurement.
{"subject": "HfS₂ with Ta on 2.08% of the Hf sites (3.1×10²⁰ cm⁻³)", "series": ["Dopants on 2.08% of the Hf sites of HfS₂ (3.1×10²⁰ cm⁻³)", "Ta on Hf in HfS₂"], "host": {"name": "HfS₂", "space_group": "P-3m1", "conventional_vectors_ang": {"a": [1.815, -3.144, 0.0], "b": [1.815, 3.144, 0.0], "c": [0.0, 0.0, 5.88]}, "about": "Its lattice was relaxed beforehand in our DFT code, with r²SCAN+rVV10. It's the bulk layered crystal, and not a monolayer. Where the cell has several layers, only one holds a dopant.", "conduction_edge_at": "L", "valence_edge_at": "a point 0.17 Å⁻¹ from Γ"}, "cell": {"about": "One neutral dopant in a periodic cell with the undoped lattice, so the dopants form an ordered array, all of them substitutional, with no pairs, clusters or compensating defects. It doesn't show whether so much can be dissolved, or how much of it would be active in a real sample. In particular, one neutral dopant can't form a negative DX centre by taking another's electron.", "formula": "Hf47S96Ta", "nearest_dopants_apart_ang": 14.5, "vectors_ang": [[7.261, 12.576, 0.0], [-7.261, 12.576, 0.0], [0.0, 0.0, 17.64]]}, "structure": {"method": "r²SCAN+rVV10 in VASP 6.6.1 (our patched build), on a k-mesh of 3×3×3, through Γ, with our own optimiser. PBEsol first relaxed 6 starts with no symmetry in a cell of 72 atoms: the dopant on its site, with its neighbours moved out or in, with a bond broken in either of two ways, and shaken. r²SCAN+rVV10 then relaxed the lowest few there, each with the symmetry that it nearly had, and the best once more with no symmetry and a bond stretched. The lowest, and up to three others that might be lower at this concentration, were then relaxed in this cell. A form with less symmetry is taken only if it's lower by about 0.03 eV. In r²SCAN+rVV10, a dopant whose valence differs from the replaced atom's began with a moment, and unless one is given lost it, or was lower without it. A hybrid's own relaxation, which wasn't run, might trap a carrier that this leaves free.", "site": "Hf site, beside 6 S", "point_group": "-3m", "keeps_the_site's_symmetry": true, "dopant's_move_ang": 0.0, "bonds_ang": ["S 2.483", "S 2.483", "S 2.483", "S 2.483", "S 2.483", "S 2.483"], "moment_bohr_magnetons": 0.81, "the_replaced_atom's_bonds_ang": ["S 2.539", "S 2.539", "S 2.539", "S 2.539", "S 2.539", "S 2.539"], "atoms_near_the_dopant_ang": ["Ta 0.000 0.000 0.000", "S 0.000 2.029 1.431", "S 1.757 -1.015 1.431", "S 1.757 1.015 -1.431", "S -1.757 -1.015 1.431", "S -1.757 1.015 -1.431", "S 0.000 -2.029 -1.431", "Hf -1.810 3.134 0.000", "Hf 1.810 -3.134 0.000", "Hf 1.810 3.134 0.000", "Hf 3.619 0.000 0.000", "Hf -1.810 -3.134 0.000", "Hf -3.619 0.000 0.000"]}, "lattice_strain": {"method": "r²SCAN+rVV10 in VASP 6.6.1 (our patched build): the doped cell's stress, less the undoped cell's and corrected for the plane waves' cutoff and the forces left on its atoms, over the host's stiffness. This is the strain that would free the cell, to first order, averaged over the dopant's orientations. It includes the free carriers' own effect. The bands below are at the undoped lattice, and the gap's further change is the undoped host's under this strain, in r²SCAN+rVV10.", "known_error": "Against measured lattices, for 17 dopants in Si, Ge, diamond, GaAs, GaSb and two oxides, the median error in the strain over the dopants' density was 0.25 Å³, or 9%, with every sign right, which passed our check. In those oxides, Nb's in SrTiO₃ was 1% too large, and Sn's in In₂O₃ 37% too small. It has no layered host. ", "mean_linear_strain_percent": -0.101, "by_axis_percent": {"across c": -0.16, "along c": 0.016}, "linear_strain_over_the_dopants'_density_ang3": -3.26, "gap's_further_change_eV": -0.01}, "bands": {"method": "Each method is a self-consistent run in VASP 6.6.1 (our patched build) on the structure above, with a Gaussian smearing of 0.08 eV and no spin–orbit coupling. Our own script unfolds its orbitals by projecting them on the host's Bloch states. A doped cell's band edge is where most of the weight of the host's edge state has gone, so the dopant's own states may lie in the gap beyond it. Where the dopant splits degenerate states, an edge or valley is the mean of those that fold onto one k-point of the cell. Changes are from the same cell with no dopant, and an edge's own shift is against the mean potential at the cores of the host's atoms beyond the dopant's neighbours. A share on an atom is that of the weight within all the atoms' spheres. Carriers count as free where over half of their orbital (or 35%, if that gives a whole number of them) lies on the host's few states nearest the edge, or nearly all on its nearest dozen, and the edge itself holds some. Two filled orbitals that share one such state evenly count as one. The plane waves reach 330 eV, with the PAW files Hf_pv, S_GW and Ta_pv. Levels are from the doped cell's valence edge, and their ranges are over the k-points that were run. The dopant's own are the states with over a quarter of their weight on it, within the energies that were looked at. For these levels, an edge that isn't well defined is taken as the undoped cell's, aligned by the potential at the cores, or, in a cell with no free carriers or partly filled band, as its lowest empty level, if that is higher.", "known_error": "Which of a dopant's carriers are bound, and its own levels, weren't checked against measurements, and one dopant in a cell can't be a mixture of charge states. Mo on 6.25% of In₂O₃'s In sites has no free electrons here in HSE06, though measured Mo-doped films have 2 to 5×10²⁰ cm⁻³. In our tests on F in ZnO and Al in Si, a cutoff of 620 eV with finer grids moved the meta-GGAs' change of gap, Fermi level and mass by at most 1%. For Al in 54 atoms of Si, a finer k-mesh moved HSE06's by 3%, 1% and under 1%. The array's shape matters. For 147 dopants in two shapes of cell, scaled to one concentration, r²SCAN's change of gap differed by a median of 0.012 eV (28% of it), and for one in ten by over 0.04 eV, or more than its own size. ", "r²SCAN, a meta-GGA": {"k_mesh": "3×3×3, through Γ", "spin": "It was started with a moment, and the array's moments are all parallel. An edge's level is the two spins' mean.", "outcome": "The dopant mixes so strongly with the host's conduction band that its electrons are neither clearly free nor clearly bound, so they are given no number, Fermi level or mass.", "moment_bohr_magnetons": {"cell": 0.82, "in_the_dopant's_sphere": 0.28, "in_its_neighbours'": 0.01}, "undoped_gap_eV": 1.388, "conduction_edge": {"note": "It isn't well defined, since the dopant spreads its weight over levels that lie well apart.", "split_in_the_majority_spin_between": [{"shift_eV": -0.218, "weight_percent": 13}, {"shift_eV": -0.161, "weight_percent": 29}, {"shift_eV": 0.049, "weight_percent": 52}]}, "valence_edge": {"shift_eV": -0.008, "weight_kept_percent": 100, "on_the_dopant_percent": 0.0, "minority_spin_over_majority_eV": 0.002}, "impurity_bands_in_the_gap": [{"spin": "majority", "mean_eV": 1.26, "range_eV": [1.18, 1.4], "filled_percent": 71, "on_the_dopant_percent": 38, "on_its_neighbours_percent": 12, "can_hold_electrons": 1}], "dopant's_own_levels": [{"shell": "d", "lies": "in the gap", "spin": "majority", "mean_eV": 1.38, "range_eV": [1.18, 1.47], "filled_percent": 27, "on_the_dopant_percent": 41}], "energies_looked_at_eV": [-1.2, 2.5]}, "TASK, a meta-GGA made for band gaps": {"k_mesh": "3×3×3, through Γ", "spin": "It was started with a moment, and the array's moments are all parallel. An edge's level is the two spins' mean.", "outcome": "It gives no free carriers.", "moment_bohr_magnetons": {"cell": 1.0, "in_the_dopant's_sphere": 0.53, "in_its_neighbours'": -0.05}, "undoped_gap_eV": 1.941, "gap_change_eV": -0.032, "conduction_edge": {"shift_eV": -0.032, "weight_kept_percent": 61, "on_the_dopant_percent": 11.0, "split_in_the_majority_spin_between": [{"shift_eV": -0.113, "weight_percent": 37}, {"shift_eV": 0.049, "weight_percent": 50}], "minority_spin_over_majority_eV": 0.043}, "valence_edge": {"shift_eV": 0.0, "weight_kept_percent": 100, "on_the_dopant_percent": 0.0, "minority_spin_over_majority_eV": 0.001}, "gap_between_the_cell's_filled_and_empty_bands_at_the_k_points_run_eV": 0.3, "impurity_bands_in_the_gap": [{"spin": "majority", "mean_eV": 1.47, "range_eV": [1.38, 1.53], "filled_percent": 100, "on_the_dopant_percent": 52, "on_its_neighbours_percent": 14, "can_hold_electrons": 1}], "dopant's_own_levels": [{"shell": "d", "lies": "in the gap", "spin": "majority", "mean_eV": 1.47, "range_eV": [1.38, 1.53], "filled_percent": 100, "on_the_dopant_percent": 52}, {"shell": "d", "lies": "in the conduction band", "spin": "majority", "mean_eV": 2.0, "range_eV": [1.83, 2.07], "filled_percent": 0, "on_the_dopant_percent": 39}], "energies_looked_at_eV": [-1.1, 3.0], "notes": ["The cell's own gap is narrower than that between these edges, since other states lie between them."]}, "LAK, a meta-GGA made for gaps and bonding": {"k_mesh": "3×3×3, through Γ", "spin": "It was started with a moment, and the array's moments are all parallel. An edge's level is the two spins' mean.", "outcome": "The dopant mixes so strongly with the host's conduction band that its electrons are neither clearly free nor clearly bound, so they are given no number, Fermi level or mass.", "moment_bohr_magnetons": {"cell": 0.93, "in_the_dopant's_sphere": 0.33, "in_its_neighbours'": 0.0}, "undoped_gap_eV": 1.62, "conduction_edge": {"note": "It isn't well defined, since the dopant spreads its weight over levels that lie well apart.", "split_in_the_majority_spin_between": [{"shift_eV": -0.204, "weight_percent": 37}, {"shift_eV": 0.043, "weight_percent": 56}]}, "valence_edge": {"shift_eV": -0.007, "weight_kept_percent": 100, "on_the_dopant_percent": 0.0, "minority_spin_over_majority_eV": 0.001}, "impurity_bands_in_the_gap": [{"spin": "majority", "mean_eV": 1.47, "range_eV": [1.41, 1.62], "filled_percent": 73, "on_the_dopant_percent": 40, "on_its_neighbours_percent": 12, "can_hold_electrons": 1}], "dopant's_own_levels": [{"shell": "d", "lies": "in the gap", "spin": "majority", "mean_eV": 1.57, "range_eV": [1.41, 1.64], "filled_percent": 28, "on_the_dopant_percent": 44}], "energies_looked_at_eV": [-1.2, 2.7]}, "no_result": {"HSE06": "It wasn't run in this cell."}}, "run_times": ["PBEsol relaxation of a doped cell in VASP, 6 runs (72 atoms): 623 to 2,336 s each on 16 vCPUs (AMD EPYC, Intel Xeon).", "r²SCAN+rVV10 relaxation of a doped cell in VASP, 8 runs (72 to 144 atoms): 648 to 11,964 s each on 32 vCPUs (AMD EPYC, Intel Xeon).", "r²SCAN bands of the doped cell in VASP (144 atoms): 7,068 s on 32 vCPUs (AMD EPYC).", "r²SCAN bands of the undoped cell in VASP (144 atoms): 2,884 s on 32 vCPUs (Intel Xeon).", "r²SCAN bands of the undoped cell with carriers in a uniform background in VASP (144 atoms): 3,334 s on 32 vCPUs (AMD EPYC).", "TASK bands of the doped cell in VASP (144 atoms): 7,233 s on 32 vCPUs (AMD EPYC).", "TASK bands of the undoped cell in VASP (144 atoms): 3,398 s on 32 vCPUs (AMD EPYC).", "LAK bands of the doped cell in VASP (144 atoms): 38,241 s on 32 vCPUs (AMD EPYC).", "LAK bands of the undoped cell in VASP (144 atoms): 3,778 s on 32 vCPUs (AMD EPYC).", "LAK bands of the undoped cell with carriers in a uniform background in VASP (144 atoms): 3,181 s on 32 vCPUs (Intel Xeon).", "r²SCAN+rVV10 stress of the doped cell in VASP (144 atoms): 9,555 s on 32 vCPUs (AMD EPYC).", "r²SCAN+rVV10 stress of the undoped cell in VASP (144 atoms): 5,462 s on 32 vCPUs (AMD EPYC)."]}